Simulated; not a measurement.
{"formula": "Mg3Pd7P4", "space_group": "C2/m", "property": "electric field gradients and quadrupole couplings", "method": {"name": "r²SCAN", "program": "dft", "known_error": "In our tests on 74 crystals, 83 quadrupole couplings of various elements lay typically 10% from the measured ones, and within 25% four times in five, though small ones can be far off."}, "notes": ["The gradients are for atoms at rest. Vzz is the tensor's principal value of largest size. A coupling is the size of eQVzz/h, for the isotope's tabulated quadrupole moment Q (Stone, IAEA, INDC(NDS)-0833, 2021). A site's number counts its element's sites in the structure's order."], "caution": "Some of these results are doubtful; see the notes after them.", "values": {"sites": {"Mg1": {"Vzz_1e21_V_per_m2": -1.05, "asymmetry": 0.06, "Vzz_axis": "along c", "isotope": "25Mg", "quadrupole_coupling_size_MHz": 5.04, "highest_NQR_line_MHz": 1.51}, "Mg2": {"Vzz_1e21_V_per_m2": -0.25, "asymmetry": 0.81, "Vzz_axis": "at 40° to its shortest bond (to Pd)", "isotope": "25Mg", "quadrupole_coupling_size_MHz": 1.22, "highest_NQR_line_MHz": 0.332}, "Pd1": {"Vzz_1e21_V_per_m2": null}, "Pd2": {"Vzz_1e21_V_per_m2": null}, "Pd3": {"Vzz_1e21_V_per_m2": null}, "Pd4": {"Vzz_1e21_V_per_m2": null}, "P1": {"Vzz_1e21_V_per_m2": -3.8, "asymmetry": 0.09}, "P2": {"Vzz_1e21_V_per_m2": 2.42, "asymmetry": 0.5}}}, "structure": {"cell": {"a": 14.995, "b": 3.968, "c": 8.892, "beta": 124.33}, "sites": [["Mg", "2a", 0, 0, 0], ["Mg", "4i", 0.3351, 0, 0.3396], ["Pd", "2c", 0, 0, 0.5], ["Pd", "4i", 0.1745, 0, 0.4098], ["Pd", "4i", 0.2986, 0, 0.961], ["Pd", "4i", 0.4894, 0, 0.7294], ["P", "4i", 0.1073, 0, 0.8224], ["P", "4i", 0.3315, 0, 0.7365]], "relaxed_in": "r²SCAN", "starting_structure": "a calculated one from the Alexandria database"}, "ground_state": {"method": "r²SCAN", "program": "dft", "energy_above_hull_meV_per_atom": 64, "magnetic_order": "none"}, "notes_on_the_results": {"notes": ["In 10²¹ V/m², Vzz comes out as −7.49 (asymmetry 0.54) at Pd1, +2.45 (asymmetry 0.42) at Pd2, +2.99 (asymmetry 0.30) at Pd3 and −3.05 (asymmetry 0.24) at Pd4. That isn't given as a value, since it's what is left of large parts that cancel, on which our codes have disagreed.", "At P1 and P2, a coarser mesh of k-points may change the gradient by up to a quarter, or by 0.04 × 10²¹ V/m² where it is small.", "Where the asymmetry is near 1, Vzz's sign and axis say little."]}, "run_times": {"this_property": ["r²SCAN single point with electric field gradients, 2 runs (14 atoms): 21 s (432 k-points) and 41 s (960 k-points) on 16 vCPUs (Intel Xeon)."]}}